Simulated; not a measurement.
{"formula": "SnV5(PO4)6", "space_group": "P1", "property": "Mössbauer parameters", "of": {"nucleus": "119Sn"}, "method": {"name": "r²SCAN", "program": "dft", "known_error": "In our tests its isomer shifts missed 27 measured ones by 0.12 mm/s on average, and its splittings were typically a quarter off, and too large for tin(II)."}, "notes": ["The parameters are for atoms at rest. Velocities are for the γ ray of 23.87 keV. They are calculated without the U, on the structure and in the magnetic order that r²SCAN+U gave. The splitting has the sign of eQVzz, for the excited level's tabulated quadrupole moment Q of −132 mb (Stone, IAEA, INDC(NDS)-0833, 2021).", "The hyperfine field rests on the calculated magnetic order, leaves out its orbital and dipolar parts, and isn't given as a value. At Sb in Pd₂MnSb it was 15% too large (Phys. Rev. C 13, OSTI 7362589).", "The isomer shift is against CaSnO₃ or SnO₂, from the density at the nucleus by a straight line that is fitted to the measured shifts of 27 sites. How well it ranks similar crystals hasn't been tested.", "Spin–orbit coupling is left out, which can move the gradients at and beside Sn. In our tests it moved some heavy elements' by next to nothing, and Bi's in Bi₂Se₃ by over half.", "The gradients are those of the magnetic state, whose order, uneven filling of the orbitals or slight distortion can give a site a gradient or an asymmetry that the structure's symmetry forbids.", "The remaining notes are on the crystal's structure and ground state.", "r²SCAN+U can choose the wrong magnetic order, or give one to a crystal that really has none.", "With a U, an order of the d orbitals can distort a crystal far more than it really does."], "caution": "The crystal's structure or ground state is in some doubt; see the notes after the results.", "structure": {"cell": {"a": 8.462, "b": 8.473, "c": 8.501, "alpha": 60.76, "beta": 60.96, "gamma": 60.88}, "sites": [["Sn", "1a", 0, 0, 0], ["V", "1a", 0.1476, 0.1465, 0.147], ["V", "1a", 0.2872, 0.2821, 0.288], ["V", "1a", 0.4992, 0.5007, 0.5006], ["V", "1a", 0.6453, 0.6418, 0.644], ["V", "1a", 0.7888, 0.782, 0.7844], ["P", "1a", 0.1006, 0.6821, 0.3943], ["P", "1a", 0.1941, 0.5965, 0.891], ["P", "1a", 0.3971, 0.0987, 0.6852], ["P", "1a", 0.5988, 0.8888, 0.1922], ["P", "1a", 0.6858, 0.3951, 0.0998], ["P", "1a", 0.8894, 0.1886, 0.5959], ["O", "1a", 0.0372, 0.6459, 0.8216], ["O", "1a", 0.0492, 0.203, 0.4005], ["O", "1a", 0.0879, 0.8852, 0.2364], ["O", "1a", 0.1421, 0.5313, 0.3212], ["O", "1a", 0.1615, 0.7495, 0.9595], ["O", "1a", 0.2067, 0.3993, 0.0501], ["O", "1a", 0.2377, 0.0847, 0.887], ["O", "1a", 0.253, 0.6422, 0.4662], ["O", "1a", 0.3213, 0.1405, 0.5359], ["O", "1a", 0.3942, 0.5817, 0.7344], ["O", "1a", 0.4018, 0.0496, 0.2088], ["O", "1a", 0.4641, 0.2536, 0.6469], ["O", "1a", 0.5366, 0.3231, 0.1361], ["O", "1a", 0.5528, 0.8983, 0.7024], ["O", "1a", 0.5806, 0.7303, 0.3916], ["O", "1a", 0.6469, 0.4622, 0.2532], ["O", "1a", 0.6465, 0.8269, 0.0327], ["O", "1a", 0.7065, 0.5521, 0.8985], ["O", "1a", 0.7318, 0.3881, 0.5819], ["O", "1a", 0.7527, 0.9536, 0.1658], ["O", "1a", 0.8235, 0.0307, 0.6413], ["O", "1a", 0.8898, 0.2363, 0.0831], ["O", "1a", 0.8997, 0.699, 0.5488], ["O", "1a", 0.9573, 0.1544, 0.7505]], "relaxed_in": "r²SCAN+U (U = 1 eV on V)", "starting_structure": "a calculated one from the Materials Project"}, "values": {"sites": {"Sn": {"isomer_shift_mm_per_s": -0.22, "quadrupole_splitting_mm_per_s": -0.16, "Vzz_1e21_V_per_m2": 1.86, "asymmetry": 0.55, "Vzz_axis": "at 46° to its shortest bond (to O)", "contact_hyperfine_field_T": null}}}, "ground_state": {"method": "r²SCAN+U", "program": "dft", "energy_above_hull_meV_per_atom": 48, "magnetic_order": "ferrimagnetic", "kind_of_order_is_decided_in_this_method": false}, "notes_on_the_results": {"notes": ["At Sn the calculation gives a contact hyperfine field of +7.1 T, counted as positive along the crystal's net spin moment.", "By Löwdin's projections, Sn's valence shell holds 0.75 s and 1.39 p electrons, of which the p orbital along the axis of Vzz holds 0.46 electrons, and the two across it 0.46 each on average. These counts move charge from anions to cations, so they compare only between sites with like neighbours, and to about 0.03 electron. In our tests an imbalance of under 0.2 electron followed the gradient poorly. In a few test crystals an s electron was worth about +3.6 mm/s of shift, and a p electron −0.4.", "The remaining notes are on the crystal's structure and ground state.", "The crystal's structure is within 0.1 Å of space group R3.", "The crystal's relaxation began in space group R3 with 36 atoms in the primitive cell, and didn't keep that symmetry.", "The magnetic order is undecided, since the lowest states are too close to rank with confidence.", "The electrons with a U may settle in several states, and this is the lowest that a search found in this cell.", "The ground state's Fermi level lies about 0.1 eV below a gap of about 1.2 eV, with 1 hole between them for every 36 atoms.", "The crystal comes out as a metal with its U, which suits insulators: a U favours moments, and an order of charges or orbitals that would open a gap can be missed."]}, "run_times": {"this_property": ["r²SCAN single point, 3 runs (36 atoms, spin-polarised): from 85 s (3×3×3 k-mesh) to 11 min (6×6×6 k-mesh) on 16 vCPUs (AMD EPYC), summing to 21 min.", "r²SCAN single point with electric field gradients, 2 runs (36 atoms, spin-polarised): 6.9 min (5×5×5 k-mesh) and 9.0 min (6×6×6 k-mesh) on 16 vCPUs (AMD EPYC).", "Together these used 9.7 vCPU-hours."]}}